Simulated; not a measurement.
{"material": "amorphous Al₇₉Zr₂₁ oxynitride with 25% N", "nominal_atomic_percent": {"Al": 32.55, "N": 14.7, "O": 44.09, "Zr": 8.65}, "how_its_cells_were_made": "The learned potential PET-MAD-S 1.6 cooled 6 melts of about 101 atoms (starting temperature 3600 to 4100 K) at 79 to 91 K/ps, with its pressure corrected to DFT's, to 45% of their starting temperature, and then to 300 K in a few ps. VASP, in r²SCAN+rVV10 without spin, then relaxed each glass's atoms and volume at 0 K. Springs kept the hot anions from pairing. So fast a quench leaves more disorder than a real glass has, and the composition may really crystallise or unmix.", "cells": 6, "density": {"method": "The volume that VASP's r²SCAN+rVV10 gave after the learned potential's quench.", "known_error": "It was 4% from the measured density (root mean square) in 45 oxide glasses and dense films.", "g_per_cm3": 3.82}, "thermal_conductivity": {"method": "Calculated by the harmonic theory of Allen and Feldman, in r²SCAN+rVV10 without spin, by our plane-wave PAW DFT code. That relaxed each cell's atoms again at its volume, to 0.003 eV/Å, and found its force constants by perturbation theory, at 500 eV and Γ. They were interpolated to 4×4×4 wavevectors, with the long-ranged forces of the Born charges. A mode's diffusivity sums its couplings to the others by the heat flux, and we gave that sum's delta function a Gaussian's standard deviation of 1.4 to 1.5 meV, which is four spacings of the lower half of the modes. The modes have Bose–Einstein statistics, and the structure is frozen at every temperature. Anharmonicity, the long free paths of sound waves, any electrons' heat and a film's interfaces are left out.", "known_error": "It usually reads low, and it failed its check on films. For about 55 bulk oxide glasses at room temperature, it gave a median 0.8 of the measured value, and 0.65 to 1.1 for eight in ten. About a quarter of those were measured as diffusivities, which we multiplied by our own heat capacities. For 19 oxide and nitride films the median was 0.8 too, but that range was 0.5 to 1.6, and it predicted the changes between one laboratory's films no better than assuming none. In–Zn and In–Ga–Zn oxides read 0.45 to 0.75, and no oxide of Hf or Zr could be checked. Other temperatures are nearly unchecked, and the cold values can be much lower still, as Si₃N₄'s was at 100 K.", "numerical_tests": "In tests on three to fourteen oxide cells each, other k-points, a higher cutoff or HSE06 moved the value at 300 K by under 2%. Twice the atoms moved Al₂O₃'s by 2%, and SiO₂'s by −1 ± 8%. VASP's force constants, with our own sum, agreed within 3% in two cells.", "cautions": ["Some of these results are doubtful; see the notes after them."], "at_300_k_w_per_m_k": 1.26, "its_standard_error_over_the_cells": 0.02, "by_cell_at_300_k_w_per_m_k": {"1": 1.25, "2": 1.23, "3": 1.3, "4": 1.28, "5": 1.33, "6": 1.2}, "thermal_diffusivity_at_300_k_mm2_per_s": 0.515, "by_temperature_w_per_m_k": {"100 K": 0.494, "150 K": 0.772, "200 K": 0.987, "250 K": 1.15, "300 K": 1.26, "400 K": 1.42, "500 K": 1.5, "600 K": 1.56}, "notes_on_the_results": {"cautions": ["In cells 2, 4 and 5, halving or doubling the Gaussian changes the value at 100 K by 10 to 13%."]}}, "minimum_thermal_conductivity": {"method": "Cahill and Pohl's formula, for comparison, with the speeds of sound from Voigt's averages of VASP's r²SCAN+rVV10 elastic constants. For those a learned potential proposed how the ions follow a strain.", "known_error": "For about 75 oxides and nitrides, the value at 300 K was a median 1.0 times the measured one, and 0.7 to 1.6 for eight in ten. Such cells' Young's moduli average about a fifth under the measured ones, so the speeds are probably a tenth low.", "longitudinal_and_transverse_speeds_km_per_s": [7.78, 4.24], "at_300_k_w_per_m_k": 1.4, "at_high_temperature_w_per_m_k": 1.8}, "thermodynamics": {"method": "Our harmonic sums over the same r²SCAN+rVV10 modes of our DFT code, at constant volume.", "known_error": "They weren't checked against measurements. They leave out anharmonicity, expansion, the glass transition and the configurational entropy.", "heat_capacity_j_per_g_k": {"100 K": 0.191, "150 K": 0.334, "200 K": 0.46, "250 K": 0.562, "300 K": 0.642, "400 K": 0.75, "500 K": 0.815, "600 K": 0.855}, "vibrational_entropy_at_300_k_j_per_k_and_mole_of_atoms": 14.0, "zero_point_energy_mev_per_atom": 86.5}, "vibrations": {"method": "Our sums over the same harmonic r²SCAN+rVV10 modes and Allen–Feldman diffusivities of our DFT code, with the cells pooled. A participation ratio is 1 where all atoms share a mode's energy equally.", "known_error": "They weren't checked against measurements. In four cells of various glasses, VASP's wavenumbers agreed within about 5 cm⁻¹ (root mean square). So small a cell describes the lowest band poorly, and overstates a localised mode's participation ratio.", "columns": ["per cent of the modes", "their mean diffusivity in mm²/s", "per cent of the conductivity at 300 K", "their mean participation ratio at Γ", "per cent of the infrared intensity at Γ, by the Born charges of every cell"], "by_wavenumber_per_cm": {"0 to 100": [2.6, 1.238, 9.4, 0.16, 0.6], "100 to 200": [11.8, 0.654, 21.5, 0.33, 2.5], "200 to 300": [15.0, 0.577, 22.4, 0.46, 7.0], "300 to 400": [14.5, 0.516, 17.3, 0.47, 10.6], "400 to 500": [13.2, 0.459, 12.2, 0.45, 14.7], "500 to 600": [12.3, 0.375, 7.8, 0.41, 19.0], "600 to 700": [11.1, 0.292, 4.5, 0.34, 20.9], "700 to 800": [9.7, 0.264, 2.8, 0.26, 15.4], "800 to 900": [7.4, 0.256, 1.6, 0.21, 6.8], "900 to 1000": [2.3, 0.211, 0.3, 0.08, 2.2], "1000 to 1100": [0.1, 0.077, 0.0, 0.02, 0.3]}}, "dielectric_response": {"method": "Perturbation theory in r²SCAN+rVV10 by our DFT code, on a shifted 2×2×2 mesh, with the ions' part from the harmonic modes at Γ. One soft mode can dominate that part in a cell, so these are medians over every cell.", "known_error": "These weren't themselves checked against measurements. In 356 oxide cells both constants were a median 2% above those of a method in VASP, whose static constant erred by about 25% against measured oxides. That one was 1.6 to 1.8 times too high for five of nine films with much La or Zr, and only 0.4 to 0.6 of the four highest measured constants, those of Nb₂O₅, SrTa₂O₆, LaLuO₃ and a bismuth borate.", "electronic_dielectric_constant": 3.77, "static_dielectric_constant": 12.9, "mean_born_charges_e": {"Al": 2.81, "N": -2.48, "O": -2.14, "Zr": 4.52}}, "run_times": ["r²SCAN+rVV10 relaxation, perturbation theory with a field and Allen–Feldman sums in our DFT code, 6 runs (97 to 102 atoms): 335 to 409 s each on 16 vCPUs (AMD EPYC)."]}